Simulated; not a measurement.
{"formula": "Ti4CAs2N", "space_group": "P-3m1", "property": "orbital make-up of the electronic states", "method": {"name": "r²SCAN, with Löwdin's projections of the states", "program": "our DFT code", "known_error": "In our tests on 61 crystals, our DFT code and VASP agreed within 0.05 eV on a centre and 1 point on a share nine times in ten, but another choice of orbitals often changes a share by 10 to 60% of itself, and typically moves a centre by 0.1 eV, or by 0.3 for an early metal's d and 0.7 for a metal's p."}, "notes": ["Our DFT code projects the states on free atoms' orbitals, made orthogonal by Löwdin's method, and our own script averages over energy, so counts and shares are approximate.", "A shell's centre is the mean energy of the middle 80% of its filled states, over all its element's atoms, and its marks are the means around their 10% and 90% points. Its count includes its share of the bonds, so a formally empty shell has one too.", "What a shell has below the lowest energy that is counted, as in the 2s bands of N, O and F, is left out, so its count can be short.", "Energies are from the Fermi level, and states are counted down to −12 eV, or −17 for As 4s. A shell may have gaps between its marks, so its centre is a mean and needn't be a level. Weight in a distant band can pull a mark far out, and the centre too.", "Densities of states are of both spins, and are converged to about 5%, except beside narrow peaks and in dips. Those at the Fermi level are averaged over about 0.1 eV, so beside a steep edge they take in its tail.", "The rest of the states lies in shells that aren't named, such as most elements' outer s, or in no orbital, as between the atoms. Most metals' empty p shells aren't projected on, so their neighbours' counts and shares take in part of that weight."], "values": {"filled_shells": {"Ti 3d": {"electrons_per_atom": 2.8, "centre_eV": -2.61, "lower_mark_eV": -6.6, "upper_mark_eV": -0.3}, "C 2p": {"electrons_per_atom": 3.4, "centre_eV": -3.33, "lower_mark_eV": -4.9, "upper_mark_eV": -2.4}, "As 4s": {"electrons_per_atom": 1.6, "centre_eV": -11.33, "lower_mark_eV": -12.8, "upper_mark_eV": -8.4}, "As 4p": {"electrons_per_atom": 3.7, "centre_eV": -3.39, "lower_mark_eV": -5.7, "upper_mark_eV": -0.8}, "N 2p": {"electrons_per_atom": 4.2, "centre_eV": -5.2, "lower_mark_eV": -6.3, "upper_mark_eV": -3.9}}, "states_at_the_fermi_level_per_eV_per_atom": 0.5, "mean_states_per_eV_per_atom_in_ranges_from_the_fermi_level": {"−1.5 to 0 eV": 0.45, "−0.3 to 0 eV": 0.65, "0 to 0.3 eV": 0.35, "0 to 1.5 eV": 0.42}, "shares_at_the_fermi_level_percent": {"Ti 3d": 79, "As 4p": 15, "C 2p": 2, "N 2p": 1, "As 4s": 1, "the rest": 2}, "states_at_the_fermi_level_per_eV_per_atom_of_its_element": {"Ti 3d": 0.79, "C 2p": 0.073, "As 4s": 0.011, "As 4p": 0.29, "N 2p": 0.053}}, "structure": {"cell": {"a": 3.201, "c": 11.757}, "sites": [["Ti", "2d", "1/3", "2/3", 0.0964], ["Ti", "2d", "1/3", "2/3", 0.408], ["C", "1a", 0, 0, 0], ["As", "2d", "1/3", "2/3", 0.7469], ["N", "1b", 0, 0, 0.5]], "relaxed_in": "r²SCAN", "starting_structure": "a calculated one, made by putting other elements into a structure from the Materials Project or the Crystallography Open Database and relaxing it with the learned potential PET-OMat"}, "ground_state": {"method": "r²SCAN", "program": "our DFT code", "energy_above_hull_meV_per_atom": 60, "magnetic_order": "none"}, "notes_on_the_results": {"notes": ["Within 1.5 eV of the Fermi level the density of states, per eV and atom and averaged over about 0.1 eV, is highest (0.68) at −0.20 eV. It stays above half of that from −0.93 to +0.18 eV. Within 1.5 eV of the Fermi level it is lowest (0.20) at +0.40 eV."]}, "run_times": {"this_property": ["Our DFT code, r²SCAN single point with density of states (8 atoms, 507 k-points, 3,456-point k-mesh for the density of states): 14 s on 16 vCPUs (AMD EPYC)."]}}